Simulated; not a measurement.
{"formula": "AlICl6", "space_group": "P2_1", "property": "point defect", "of": {"defect": "Ni on Al's site"}, "method": {"name": "r²SCAN+rVV10 supercell at one k-point, searched from several starting structures in PBEsol, corrected for its size, and set against HSE06's band edges", "program": "VASP 6.6.1, with our DFT code for the band edges and the permittivity, and pydefect 0.10.1 for the correction", "known_error": "Twenty-nine levels of Ti to Cu, nearly all in tetrahedral semiconductors, were 0.2 eV from measured ones on average, but both in gaps of over 3.5 eV were 0.8 too high; formation energies were 0.5 eV off for Schottky and Frenkel pairs, nearly all in halides, and a like calculation of neutral oxygen vacancies was 0.8 eV off."}, "notes": ["Charges from +1 to −3 were calculated, in a supercell of 48 atoms whose images lie 9.8 Å apart. There, at one k-point, VASP relaxed 23 defect structures with PBEsol, and then, with r²SCAN+rVV10, the best at each charge that the defect held. A relaxation stops, often at its first step in the second functional, once it is predicted to gain under 4 meV more in the first or 8 meV in the second, and that gain is counted. One that runs out of steps may have up to 50 meV left. The size correction (after Kumagai and Oba) uses a static permittivity of 4.1 to 7.1 by axis.", "Only the nearest neighbours are listed, so longer bonds may be left out.", "The remaining notes are on the crystal's structure and ground state.", "The gap of a halide in r²SCAN+rVV10 is typically 25 to 35% too narrow, by our tests.", "With spin–orbit coupling a gap in r²SCAN+rVV10 is usually too narrow, so it needn't be nearer the real one than the gap without."], "caution": "Some of these results are doubtful; see the notes after them.", "structure": {"cell": {"a": 6.052, "b": 10.849, "c": 6.981, "beta": 97.88}, "sites": [["Al", "2a", 0.0867, 0, 0.0215], ["I", "2a", 0.4856, 0.3422, 0.3062], ["Cl", "2a", 0.1888, 0.1272, 0.8224], ["Cl", "2a", 0.1932, 0.8138, 0.9521], ["Cl", "2a", 0.1998, 0.04, 0.315], ["Cl", "2a", 0.2005, 0.3868, 0.4915], ["Cl", "2a", 0.2778, 0.4924, 0.0007], ["Cl", "2a", 0.3053, 0.714, 0.4681]], "relaxed_in": "r²SCAN+rVV10", "starting_structure": "a measured one from the Crystallography Open Database"}, "values": {"stable_charges": null, "transition_levels": null, "formation_energy_with_fermi_level_at_valence_band_top_eV": null, "formation_energy_with_fermi_level_in_mid_gap_eV": null}, "ground_state": {"method": "r²SCAN+rVV10", "program": "our DFT code", "energy_above_hull_meV_per_atom": 9, "magnetic_order": "none"}, "notes_on_the_results": {"notes": ["The band edges are HSE06's, by our DFT code, 3.4 eV apart. Aligned by the mean electrostatic potential, HSE06's valence-band top lies 0.61 eV below r²SCAN+rVV10's, and its conduction-band bottom 0.29 eV above r²SCAN+rVV10's, whose gap is 2.52 eV with the supercell's settings. These values leave out spin–orbit coupling, which narrows the ground state's gap by 0.12 eV. Unless it is said below, a deep level stays put while those edges move, so its depth changes by that edge's shift.", "The defect's levels aren't settled, since at a charge of −3 the whole cell rearranged. Started from the same rearrangement, the perfect supercell gains nothing that matters in PBEsol, so the rearrangement is the defect's own, and reaches too far for this cell.", "The study goes on without counting those runs of the defect, so none of the numbers below is settled. That leaves no calculated state at a charge of −3, though one there may be stable. It may lie far lower, so any formation energy below may be far too high, and any charge beyond those that were calculated is a guess. As the Fermi level rises through the gap, the defect's charge goes from 0 to −1, then −2. (0/−1) lies 2.01 eV above the valence-band top and 1.41 eV below the conduction-band bottom. (−1/−2) lies 2.55 eV above the valence-band top and 0.87 eV below the conduction-band bottom.", "At a charge of −1, with two unpaired electrons and 84% of the atoms' spin on one Ni, it has 4 Cl at 2.21 to 2.29 Å, where Al had 4 Cl at 2.11 to 2.19 Å, and lies 0.3 Å off the site. At a charge of −2, with one unpaired electron and 61% of the atoms' spin on one Ni, it has 4 Cl at 2.18 to 2.30 Å, where Al had 4 Cl at 2.11 to 2.19 Å, and one I atom has moved 0.8 Å towards the defect's site. At a charge of 0, with three unpaired electrons and 65% of the atoms' spin on one Ni, it has 4 Cl at 2.12 to 2.19 Å, where Al had 4 Cl at 2.11 to 2.19 Å.", "Formation energy, not settled: 0.75 eV with the Fermi level in mid-gap (0.75 eV at the valence-band top and −1.53 eV at the conduction-band bottom), under the conditions of growth that favour the defect most, with chemical potentials, counted from the elements at 0 K, of −3.15 eV for Ni and −7.06 eV for Al, in equilibrium with I₂ gas at 1000 K and 1 bar, solid AlCl₃ from the Materials Project and solid NiCl₂ from the Materials Project. By these energies the crystal can't form from Cl₂ and I₂ at 1000 K and 1 bar (−1.20 eV for Cl and −1.06 eV for I), so, of the growths that its competing phases allow, the one that needs the least of those gases is taken, whether or not it is the best. Where the energy is below zero, the defect would form until it had moved the Fermi level. These energies put the crystal 9 meV per atom above its competing phases, which is within the functional's error, so the chemical potentials are those at which those phases coexist.", "At a charge of −1 the defect can capture a hole from the valence-band top, which frees 2.01 eV. Its luminescence isn't settled, since its levels aren't, so these numbers are only for information. The atoms then move, by 7.0 amu^½ Å in mass-weighted distance, and give 0.72 eV to phonons, so the emission peaks at 1.29 eV. Of that relaxation, 0.19 eV is the correction for the cell's size, mostly for the ions' polarisation beyond it. The motion and its forces are only those within the cell. By the forces that set off that motion, the phonons' mean energy is 25 meV, and so the Huang–Rhys factor is 29. That makes the band 0.32 eV wide at half its height in the cold, and 0.47 eV at 300 K. The two states' parabolas cross 0.58 eV up, which is the classical barrier to capture without light. Any error in HSE06's gap passes into these energies.", "At a charge of −2 and −3 at least one starting structure didn't settle, or rearranged the whole cell, and is left out. Where Ni has a partly filled d or f shell, its levels are less sure, since r²SCAN misplaces such a shell.", "These further numbers aren't settled. A state at a charge of −3 isn't counted, since the whole cell rearranged. If it is counted, then by r²SCAN+rVV10's own states, at +1, 0, −1, −2 and −3, the uncounted state at a charge of −3 misses being stable by 0.48 eV."]}, "run_times": {"this_property": ["Our DFT code, r²SCAN single point (16 atoms, 24 k-points): 13 s on 4 vCPUs (Intel Xeon).", "Our DFT code, r²SCAN single point (16 atoms, 90 k-points): 26 s on 16 vCPUs (Intel Xeon).", "Our DFT code, r²SCAN single point with band energies (16 atoms, 24 k-points, bands at 79 k-points): 21 s on 16 vCPUs (Intel Xeon).", "Our DFT code, r²SCAN single point with band energies, 2 runs (16 atoms): 25 s (48 k-points, bands at 4 k-points) and 28 s (24 k-points, bands at 15 k-points) on 4 vCPUs (Intel Xeon).", "Our DFT code, HSE06 single point with band energies (16 atoms, 24 k-points, bands at 3 k-points): 2.2 min on 16 vCPUs (Intel Xeon).", "Our DFT code, r²SCAN DFPT Γ-point phonons, permittivity and Born charges with their ground state (16 atoms, 40 k-points, 192-point k-mesh for the field's response in a reduced basis): 22 min on 16 vCPUs (Intel Xeon).", "pydefect, finite-size charge corrections, 27 runs: 2 to 3 s each on 4 vCPUs, summing to 64 s.", "Its runs, timed or not, include those on the perfect crystal, and any on an element, but not those behind its hull of competing phases."]}}